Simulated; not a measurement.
{"formula": "Fe3Rh4Si", "space_group": "I4/mmm", "property": "plasma frequency and Fermi velocity", "method": {"name": "r²SCAN", "program": "The DFT code and BoltzTraP2 26.3.1", "known_error": "In our tests on 28 metals, its plasma frequencies missed the measured ones by 13% in the median and were mostly too high, most of all in the magnets Fe and FeSn, at 1.7 and 2.6 times the measured."}, "notes": ["BoltzTraP2 interpolated the bands from 525 irreducible k-points. The sums over the Fermi surface are at 300 K, without spin–orbit coupling. The plasma frequency is Drude's, unscreened. All electrons are taken to have one mean free path λ, which isn't calculated. Correlations that make electrons heavier are left out.", "These are the figures of the magnetic order that is given, and can change much with that order.", "The remaining notes are on the crystal's structure and ground state.", "r²SCAN puts the magnetic metals Cr, Fe and Co too low in energy beside many of their compounds, so one that has been made can seem unstable, most of all where that element is among its competing phases.", "r²SCAN can give a metal moments that are too large, or that the real one lacks, and can choose the wrong order."], "caution": "The crystal's structure or ground state is in some doubt; see the notes after the results.", "structure": {"cell": {"a": 4.077, "c": 12.659}, "sites": [["Fe", "2a", 0, 0, 0], ["Fe", "4e", 0, 0, 0.2504], ["Rh", "8g", 0, 0.5, 0.1173], ["Si", "2b", 0, 0, 0.5]], "relaxed_in": "r²SCAN", "starting_structure": "a calculated one from the Alexandria database"}, "values": {"plasma_frequency_eV": 4.17, "rms_fermi_velocity_1e5_m_per_s": 4.23, "resistivity_times_mean_free_path_1e-16_ohm_m2": 15.7, "lowest_plasma_frequency_eV": 4.08, "highest_plasma_frequency_eV": 4.34, "resistivity_times_mean_free_path_along_best_axis_1e-16_ohm_m2": 15.3, "resistivity_times_mean_free_path_along_worst_axis_1e-16_ohm_m2": 16.7, "spin_polarisation_of_current_percent": 64}, "ground_state": {"method": "r²SCAN", "program": "dft", "energy_above_hull_meV_per_atom": 19, "magnetic_order": "ferromagnetic"}, "notes_on_the_results": {"notes": ["The plasma frequency is 4.08 eV in the ab plane and 4.34 along c, with a root mean square of 4.17.", "The resistivity times λ is 15.3 × 10⁻¹⁶ Ω m² in the ab plane and 16.7 along c, with a harmonic mean of 15.7.", "The mean plasma frequency is 3.78 eV for the majority spin and 1.77 eV for the minority spin, which add in squares. In these sums the two spins have 0.12 and 0.37 states per eV and atom, with root-mean-square velocities of 7.83 and 2.05 × 10⁵ m/s. With one relaxation time, the current's spin polarisation is 64%, in favour of the majority spin.", "The remaining notes are on the crystal's structure and ground state.", "The ground state leaves out spin–orbit coupling, which is strong on Rh, and can change or remove the moments, and with them the order and any gap."]}, "run_times": {"this_property": ["r²SCAN single point with band energies, 6 runs (8 atoms, 864 k-points, spin-polarised): from 10 s (bands at 87 k-points) to 25 s (bands at 263 k-points) on 16 vCPUs (AMD EPYC), summing to 1.8 min.", "BoltzTraP2, band interpolation and Boltzmann transport, 3 runs (8 atoms, 11 bands): from 27 s (87 irreducible k-points) to 36 s (180 irreducible k-points) on 4 vCPUs (AMD EPYC), summing to 93 s.", "Together these used 35 vCPU-minutes."]}}